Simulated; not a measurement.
{"formula": "KBi3O4Br2", "space_group": "Amm2", "property": "elastic stiffness", "method": {"name": "r²SCAN, from the stresses under strains of about 1% with the atoms relaxed, at 0 K", "program": "dft", "known_error": "In our tests of r²SCAN on semiconductors and insulators without moments, the bulk modulus was typically 6% from the measured one (167 crystals), and the shear modulus 4%, mostly too high (57)."}, "notes": ["The constants are the independent ones, in Voigt's notation, with x along a and y in the plane of a and b.", "The first three moduli are a polycrystal's, as Hill's means of Reuss's and Voigt's bounds, and they give the sound speeds and the Debye temperature. The hydrostatic bulk modulus is a single crystal's, in the limit of zero pressure. The minimum conductivity is Cahill's estimate of what vibrations alone would carry in the same solid fully disordered, at high temperature, and isn't the crystal's.", "An elastically stable crystal can still have unstable vibrations.", "The values leave out spin–orbit coupling.", "The remaining notes are on the crystal's structure and ground state.", "With spin–orbit coupling a gap in r²SCAN is usually too narrow, so it needn't be nearer the real one than the gap without."], "structure": {"cell": {"a": 5.625, "b": 5.616, "c": 13.19}, "sites": [["K", "2a", 0, 0, 0], ["Bi", "2a", 0, 0, 0.2909], ["Bi", "2b", 0.5, 0, 0.4564], ["Bi", "2b", 0.5, 0, 0.7899], ["O", "8f", 0.2616, 0.2381, 0.3709], ["Br", "2a", 0, 0, 0.6403], ["Br", "2b", 0.5, 0, 0.1285]], "relaxed_in": "r²SCAN", "starting_structure": "a calculated one, made by putting other elements into a structure from the Materials Project or the Crystallography Open Database and relaxing it with the learned potential PET-OMat"}, "values": {"bulk_modulus_GPa": 43.3, "shear_modulus_GPa": 23.4, "young_modulus_GPa": 59.4, "poisson_ratio": 0.27, "elastically_stable": true, "elastic_constants_GPa": {"C11": 124, "C12": 27.8, "C13": 21.5, "C22": 123, "C23": 21.8, "C33": 45.7, "C44": 17.3, "C55": 17.0, "C66": 19.8}, "density_g_per_cm3": 7.09, "hydrostatic_bulk_modulus_GPa": 38.3, "bulk_modulus_bounds_GPa": [38.3, 48.3], "shear_modulus_bounds_GPa": [21.1, 25.6], "universal_anisotropy_index": 1.3, "bulk_over_shear_modulus": 1.85, "young_moduli_along_x_y_z_GPa": [111, 110, 39.5], "linear_compressibilities_along_x_y_z_per_TPa": [4.03, 4.02, 18.1], "longitudinal_sound_speed_km_per_s": 3.24, "transverse_sound_speed_km_per_s": 1.81, "mean_sound_speed_km_per_s": 2.02, "debye_temperature_K": 219, "minimum_lattice_thermal_conductivity_W_per_m_K": 0.5}, "ground_state": {"method": "r²SCAN", "program": "dft", "energy_above_hull_meV_per_atom": 8, "magnetic_order": "none"}, "notes_on_the_results": {"notes": ["The remaining notes are on the crystal's structure and ground state.", "The crystal lies 8 meV per atom above another structure of this formula, one built by analogy with a form of LiBi₃O₄Br₂, in space group Cmcm.", "Without spin–orbit coupling, a wide gap in r²SCAN of an oxide of Bi is typically within about 10% of the measured edge of absorption."]}, "run_times": {"this_property": ["r²SCAN relaxation in a fixed cell for the elastic constants, 6 runs (10 atoms, 96 k-points): from 19 s (6 steps) to 51 s (5 steps) on 16 vCPUs (Intel Xeon), summing to 2.7 min.", "r²SCAN relaxation in a fixed cell for the elastic constants (10 atoms, 96 k-points, 3 steps): 23 s on 4 vCPUs (Intel Xeon).", "Together these used 44 vCPU-minutes."]}}